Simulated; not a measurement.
{"formula": "KHTeOF4", "space_group": "P2_1", "property": "lattice thermal conductivity", "of": {"temperature_K": 600}, "method": {"name": "the phonons' Boltzmann equation with three-phonon, four-phonon and isotope scattering, and wave-like tunnelling between branches, on forces from r²SCAN", "program": "The DFT code, phono3py 4.13 and FourPhonon 1.3, with our own scripts for the force constants", "known_error": "In our tests near 300 K, some in PBEsol, crystals that were too anharmonic for this method or had imaginary modes came out at 0.3 to 4 times the measured value."}, "notes": ["The crystal is taken as perfectly ordered, and any mixing of its elements on one kind of site, as in a solid solution, would usually lower the conductivity, and greatly if their masses differ widely.", "An element's sites are numbered in the order in which the structure lists them.", "Wavevectors q are in the reciprocal axes of the conventional cell.", "The values leave out spin–orbit coupling.", "The remaining notes are on the crystal's structure and ground state.", "The gap of a halide in r²SCAN is typically 25 to 35% too narrow, by our tests."], "caution": "Some of these results are doubtful; see the notes after them.", "structure": {"cell": {"a": 4.965, "b": 6.824, "c": 7.575, "beta": 105.94}, "sites": [["K", "2a", 0.1686, 0, 0.2911], ["H", "2a", 0.25, 0.4582, 0.3713], ["Te", "2a", 0.4436, 0.9358, 0.8294], ["O", "2a", 0.4304, 0.393, 0.3844], ["F", "2a", 0.0866, 0.0158, 0.6321], ["F", "2a", 0.1722, 0.3418, 0.0387], ["F", "2a", 0.3389, 0.6509, 0.7809], ["F", "2a", 0.4009, 0.7038, 0.179]], "relaxed_in": "r²SCAN", "starting_structure": "a calculated one from the Materials Project"}, "values": {"conductivity_W_per_m_K": null}, "ground_state": {"method": "r²SCAN", "program": "dft", "energy_above_hull_meV_per_atom": 0, "magnetic_order": "none"}, "notes_on_the_results": {"notes": ["The conductivity isn't settled, since at 600 K the calculated widths of its phonons are on average 55.7% of their frequencies, counting none as over 100%, and we trust this perturbation theory only up to 8%. Without four-phonon scattering, whose calculated rates are unsure once they are so high, the mean width would be 14.2%. The fitted force constants give no imaginary phonon.", "The solution itself came to 1.04 W/(m K), as a mean over directions. That and the figures below may be far off, and count as no values. In our tests, crystals that were too anharmonic mostly came out at 0.4 to 0.9 times their measured conductivities, but CuI at 4 times. The force constants were fitted to the forces in 142 randomly displaced supercells, with Born charges found by perturbation theory with r²SCAN.", "By direction, the solution came to 1.56 W/(m K) along a, 0.92 along b and 0.66 along c, and its principal values are 0.63, 0.92 and 1.57. The lowest lies 6° from the normal to a and b.", "The heat capacity is 2.41 MJ/(m³ K). In displacements as large as classical thermal motion's, the cubic forces are 29% of the harmonic ones. The strongest bonds set that figure, which says little of a loosely held atom. Over all the modes, most of which carry little heat, the phonons' widths are on average 55.7% of their frequencies, and would be 14.2% without four-phonon scattering. Four-phonon collisions make 56% of the scattering of those that carry the heat.", "Half of the heat is carried by phonons below 27 cm⁻¹, and nine tenths below 391, in a spectrum that reaches 3492 and whose widest gap runs from 1146 to 3454. Half is carried by free paths of over 0.94 nm, in modes that hold 0.47% of the heat capacity. Half is carried by phonons that are faster than 1.6 km/s, and half by those that live longer than 0.64 ps. These medians follow whichever modes still carry the heat, so more scattering can raise them. Those figures are of the mean over directions. In the worst one, half of the heat is carried by modes that hold 0.11% of the heat capacity, and the carriers' velocities have a median component that way of 1.4 km/s, and their lifetimes a median of 1.4 ps. In the best, those are 0.60%, 1.2 km/s and 0.16 ps.", "By frequency, in steps of 50 cm⁻¹ from zero, the shares of the heat are 63, 5, 4, 2, 1, 12, 0, 3, 4 and 4%, with 2% above 500. By branch, counted from the lowest at each wavevector, the first 6 carry 13, 26, 24, 1, 1 and 1%, and the other 42 together 34%.", "These are the 8 modes with the largest shares of the heat on this mesh of 441 wavevectors, each with its number of equivalent wavevectors, its frequency, speed and lifetime, and their joint share: branch 3 at q = (0, 0, 1/7), ×2, 21 cm⁻¹, 3.1 km/s, 2.7 ps, 5.4%; branch 3 at q = (0, 1/7, 0), ×2, 21 cm⁻¹, 2.6 km/s, 3.1 ps, 5.1%; branch 2 at q = (0, 1/7, 1/7), ×4, 17 cm⁻¹, 1.7 km/s, 3.0 ps, 3.4%; branch 3 at q = (1/9, 0, 0), ×2, 27 cm⁻¹, 3.1 km/s, 1.1 ps, 2.6%; branch 2 at q = (0, 0, 1/7), ×2, 11 cm⁻¹, 1.7 km/s, 4.0 ps, 2.5%; branch 3 at q = (1/9, 0, −1/7), ×2, 26 cm⁻¹, 2.7 km/s, 1.4 ps, 2.4%; branch 3 at q = (0, 1/7, 1/7), ×4, 26 cm⁻¹, 2.3 km/s, 1.1 ps, 2.4%; branch 2 at q = (1/9, 0, −1/7), ×2, 15 cm⁻¹, 1.8 km/s, 3.2 ps, 2.4%. The modes nearest Γ also stand for the longer waves that the mesh misses, so their shares, and those of the lowest frequencies, depend on the mesh. The four-phonon rates are sampled at random, so the lifetime and share of a mode that is scattered mostly that way can be far off.", "It would be 12% higher without four-phonon scattering, the same with one isotope of each element, and the same by relaxation times, which treat every collision as resisting the flow. Tunnelling between modes gives 94% of it, or 0.98 W/(m K), which is left out of the shares of the heat above. In grains of 100 nm, whose walls scatter every phonon, it is 1.04 W/(m K), or 100% as much. That includes 0.98 W/(m K) of tunnelling, which was calculated again with the walls' scattering added to the modes' widths. Of the heat in those grains, tunnelling aside, half is carried below 28 cm⁻¹ and nine tenths below 394, and the lowest three branches carry 61%. With tunnelling, the conductivity within such a grain is 1.56 W/(m K) along a, 0.91 along b and 0.66 along c. Tunnelling isn't calculated again for the mean values without four-phonon scattering and with one isotope of each element, but is held at 0.98 W/(m K).", "By the fitted force constants, the lowest optical mode at Γ is 50 cm⁻¹, moving the atoms mostly along b, with 42% of its kinetic energy on Te, 33% on F (14% on F1 and 11% on F3) and 17% on K; and the lowest mode of the waves that double the cell, at q = (1/2, 0, 0), is 17 cm⁻¹, moving the atoms mostly along b, with 46% of its kinetic energy on Te, 31% on F and 16% on K. Under 40 cm⁻¹ the fit can be off by tens of cm⁻¹, and can hide a weak instability. A mode can be low because its atoms are heavy, so these shares needn't show which atom is held most loosely.", "At 600 K its phonons are strongly damped. Heat then also shifts their frequencies, which is left out, and can change the value by a third or more. The widths and the four-phonon share may be too high, and the conductivity too low, since the crystal has stiff bonds, with phonons up to 3492 cm⁻¹, and where such bonds swing, as in a molecular ion, this method can overstate four-phonon scattering. Hydrogen's zero-point motion is large, and its effect on the force constants is left out. In our test, r²SCAN gave LiH 1.5 times its measured conductivity, and NaH 3 times a pressed pellet's.", "A separate calculation of its harmonic spectrum, by frozen waves, found no imaginary mode at its own wavevectors.", "The remaining notes are on the crystal's structure and ground state.", "The crystal's relaxation moved far from the starting structure."]}, "run_times": {"this_property": ["Drawing of randomly displaced supercells: 3 s on 4 vCPUs (AMD EPYC).", "r²SCAN single point, 86 runs: from 6 s (48 atoms, 2×2×2 k-mesh) to 17 s (80 atoms, 6 k-points) on 16 vCPUs (AMD EPYC), summing to 15 min.", "r²SCAN single point, 60 runs: from 14 s (48 atoms, 4 k-points) to 26 s (64 atoms, 4 k-points) on 4 vCPUs (AMD EPYC), summing to 20 min.", "r²SCAN DFPT permittivity and Born charges with their ground state (16 atoms, 40 k-points, further k-points of its own for the field's response): 18 s on 16 vCPUs (AMD EPYC).", "phono3py and FourPhonon, phonon Boltzmann transport with three-phonon scattering and randomly sampled four-phonon processes, after a fit of force constants to given forces (16 atoms, 441 three-phonon q-points): 9.4 min on 16 vCPUs (AMD EPYC).", "Together these used 7.9 vCPU-hours."]}}